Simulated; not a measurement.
{"formula": "BaCa2Y6O12", "space_group": "P-6", "property": "Bader charges", "method": {"name": "r²SCAN, with Bader's analysis of the density", "program": "our DFT code", "known_error": "In our tests on over 100 crystals, our DFT code's and VASP's mean charges of an element differed by 0.01 e in the median, and by about 0.3 e at most, in perchlorates, where our DFT code's match a calculation with all the electrons."}, "notes": ["A Bader charge is not an oxidation state: in a salt it's usually smaller, and in an alloy it also counts how the atoms share the space.", "Our own script averages the atoms' charges, and gives any maximum of the density on a bond between two like atoms of a non-metal or metalloid to those atoms.", "The remaining notes are on the crystal's structure and ground state.", "The gap in r²SCAN is typically 20 to 30% too narrow, by our tests."], "values": {"mean_charges_e": {"Ba": 1.54, "Ca": 1.57, "Y": 2.18, "O": -1.48}, "mean_basin_volumes_Å3": {"Ba": 23.0, "Ca": 12.3, "Y": 12.4, "O": 15.3}}, "structure": {"cell": {"a": 10.207, "c": 3.379}, "sites": [["Ba", "1a", 0, 0, 0], ["Ca", "1c", "1/3", "2/3", 0], ["Ca", "1f", "2/3", "1/3", 0.5], ["Y", "3j", 0.0008, 0.3481, 0], ["Y", "3k", 0.3471, 0.3467, 0.5], ["O", "3j", 0.1125, 0.8051, 0], ["O", "3j", 0.5288, 0.3922, 0], ["O", "3k", 0.1315, 0.5261, 0.5], ["O", "3k", 0.2777, 0.0985, 0.5]], "relaxed_in": "r²SCAN", "starting_structure": "a calculated one from the Materials Project"}, "ground_state": {"method": "r²SCAN", "program": "our DFT code", "energy_above_hull_meV_per_atom": 39, "magnetic_order": "none"}, "run_times": {"this_property": ["Our DFT code, r²SCAN single point with Bader charges (21 atoms, 176 k-points): 39 s on 4 vCPUs (AMD EPYC)."]}}